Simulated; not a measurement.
{"formula": "Sc3TaO7", "space_group": "Cmcm", "property": "spin–orbit splittings at the band edges", "method": {"name": "r²SCAN with spin–orbit coupling", "program": "dft", "known_error": "In our tests on 11 semiconductors with no atom heavier than tellurium, r²SCAN's split-off energies were typically 5% under the measured ones (in Carrier and Wei, arXiv:cond-mat/0403409), while its gaps are usually too narrow, and its spin splittings have had only one test against measurement (Sakano et al., arXiv:1205.3005)."}, "notes": ["The bands, and so the gap, were made self-consistent with spin–orbit coupling, with no atom moved.", "The crystal has an inversion, which with time reversal keeps every level twofold, so no band's spins are split.", "Coordinates of k are in the reciprocal axes of the conventional cell.", "The remaining notes are on the crystal's structure and ground state.", "In a wide-gap oxide of Ti, V, Nb, Ta, Mo or W, the gap in r²SCAN is typically 0 to 15% below the measured edge of absorption, by our tests."], "structure": {"cell": {"a": 7.063, "b": 9.992, "c": 7.141}, "sites": [["Sc", "4a", 0, 0, 0], ["Sc", "8g", 0.2309, 0.2644, 0.25], ["Ta", "4b", 0, 0.5, 0], ["O", "4c", 0, 0.1425, 0.25], ["O", "4c", 0, 0.4186, 0.25], ["O", "4c", 0, 0.8724, 0.25], ["O", "16h", 0.2055, 0.3725, 0.5392]], "relaxed_in": "r²SCAN", "starting_structure": "a guess, made by putting other elements into another crystal's structure, and relaxing or resizing it with learned potentials"}, "values": {"r²SCAN_gap_without_the_coupling_eV": 3.65, "r²SCAN_gap_with_the_coupling_eV": 3.62, "valence_top_at": "zone-boundary point k = (0, 1, 0)", "conduction_bottom_at": "zone-boundary point k = (0, 1, 0)", "valence_spin_splitting_meV": 0, "valence_spin_splitting_coefficient_α_eV_Å": 0, "conduction_spin_splitting_meV": 0, "conduction_spin_splitting_coefficient_α_eV_Å": 0}, "ground_state": {"method": "r²SCAN", "program": "dft", "energy_above_hull_meV_per_atom": 108, "magnetic_order": "none"}, "notes_on_the_results": {"notes": ["Without the coupling, neither edge is a threefold level that lies clear of the other bands, so no split-off energy is given.", "The remaining notes are on the crystal's structure and ground state.", "Another structure of this formula, one built by analogy with a form of Y₃TaO₇, in space group C222_1, lies 13 meV per atom below the crystal."]}, "run_times": {"this_property": ["r²SCAN+SOC single point with band energies (22 atoms, 48 k-points, with a search for the band edges over many further k-points): 20 s on 16 vCPUs (AMD EPYC)."]}}